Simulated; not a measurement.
{"formula": "SrZn2(AsO4)2", "space_group": "P2_1/c", "property": "point defect", "of": {"defect": "Tm on Sr's site"}, "method": {"name": "r²SCAN supercell at one k-point, searched from several starting structures in PBEsol, corrected for its size, and set against HSE06's band edges, with the 4f electrons of Tm held in the core, as many as Tm³⁺ has", "program": "VASP 6.6.1, with our DFT code for the band edges and the permittivity, and pydefect 0.10.1 for the correction", "known_error": "This sort of defect wasn't checked systematically, but donors' levels deeper than 0.1 eV were 0.4 eV from measured ones on average, and anion vacancies' 0.6 eV; any level at which the 4f shell of Tm gains or loses an electron is missing, and so is any charge that needs one; formation energies were 0.5 eV off for Schottky and Frenkel pairs, nearly all in halides, and a like calculation of neutral oxygen vacancies was 0.8 eV off."}, "notes": ["Charges from +1 to −1 were calculated, in a supercell of 104 atoms whose images lie 12.4 Å apart. There, at one mean-value k-point, away from Γ, VASP relaxed eleven defect structures with PBEsol, and then, with r²SCAN, the best at each charge that the defect held. A relaxation stops, often at its first step in the second functional, once it is predicted to gain under 4 meV more in the first or 8 meV in the second, and that gain is counted. One that runs out of steps may have up to 50 meV left. The size correction (after Kumagai and Oba) uses a static permittivity of 7.1 to 7.6 by axis.", "The remaining notes are on the crystal's structure and ground state.", "The gap in r²SCAN is typically 20 to 30% too narrow, by our tests."], "caution": "Some of these results are doubtful; see the notes after them.", "values": {"host_band_gap_eV": 5.08, "stable_charges": null, "transition_levels": [{"charges": "+1/0", "above_valence_band_eV": null, "below_conduction_band_eV": null}, {"charges": "0/-1", "above_valence_band_eV": null, "below_conduction_band_eV": null}], "formation_energy_with_fermi_level_at_valence_band_top_eV": {"+1": -1.37, "0": null, "-1": 6.57}, "formation_energy_with_fermi_level_in_mid_gap_eV": 1.17, "growth_for_these_energies": {"favours_the_defect": "most", "chemical_potentials_from_elements_at_0_K_eV": {"Tm": -8.55, "Sr": -6.26}, "in_equilibrium_with": ["solid Zn₃(AsO₄)₂ from the Materials Project", "solid TmAsO₄ from the Materials Project", "solid Zn₇O₂(AsO₆)(AsO₄) (structure by analogy)", "solid Zn₃As₂O₆ from the Materials Project"]}, "unpaired_electrons_outside_4f_shells": {"+1": 0, "0": 1, "-1": 0}}, "structure": {"cell": {"a": 8.597, "b": 9.753, "c": 9.278, "beta": 92.06}, "sites": [["Sr", "4e", 0.2487, 0.0834, 0.1149], ["Zn", "4e", 0.0769, 0.6851, 0.0485], ["Zn", "4e", 0.4276, 0.0735, 0.7217], ["As", "4e", 0.0595, 0.0827, 0.7512], ["As", "4e", 0.4503, 0.7033, 0.062], ["O", "4e", 0.0195, 0.0647, 0.312], ["O", "4e", 0.0607, 0.6255, 0.6151], ["O", "4e", 0.0693, 0.2002, 0.6189], ["O", "4e", 0.2382, 0.0664, 0.8324], ["O", "4e", 0.2832, 0.6322, 0.0002], ["O", "4e", 0.4164, 0.2056, 0.5677], ["O", "4e", 0.4283, 0.6331, 0.6186], ["O", "4e", 0.4746, 0.1037, 0.3025]], "relaxed_in": "r²SCAN", "starting_structure": "a measured one from the Crystallography Open Database"}, "ground_state": {"method": "r²SCAN", "program": "our DFT code", "energy_above_hull_meV_per_atom": 0, "magnetic_order": "none"}, "notes_on_the_results": {"notes": ["Aligned by the mean electrostatic potential, HSE06's valence-band top lies 0.89 eV below r²SCAN's, and its conduction-band bottom 0.43 eV above r²SCAN's, whose gap is 3.75 eV with the supercell's settings. Unless it is said below, a deep level stays put while those edges move, so its depth changes by that edge's shift.", "The charges' crossing (+1/−1) lies 3.97 eV above the valence-band top.", "At a charge of +1, it has 7 O at 2.29 to 2.52 Å, where Sr had 7 O at 2.56 to 2.74 Å. At a charge of −1, it has 6 O at 1.98 to 2.50 Å, where Sr had 7 O at 2.56 to 2.74 Å (of which 1 O is now 2.96 Å away), and lies 0.4 Å off the site, and one O atom has moved 0.9 Å off its site. At a charge of 0 the defect has the localised electron. 27% of its orbital is on one As, with 58% in all on three O nearby. The As's 4 bonds to O, of 1.68 to 1.72 Å, lengthen by between 0.05 and 0.21 Å. The As moves 0.31 Å relative to those neighbours.", "The following capture's numbers are only for information, and aren't settled, since the energy of one of its two charges isn't. At a charge of 0 the defect can capture a hole from the valence-band top, which frees 3.75 eV. The atoms then move, by 5.2 amu^½ Å in mass-weighted distance, and give 2.30 eV to phonons, so the emission peaks at 1.45 eV. Of that relaxation, 0.32 eV is the correction for the cell's size, mostly for the ions' polarisation beyond it. The motion and its forces are only those within the cell. By the forces that set off that motion, the phonons' mean energy is 46 meV, and so the Huang–Rhys factor is 50. That makes the band 0.77 eV wide at half its height in the cold, and 0.91 eV at 300 K. The two states' parabolas cross 0.23 eV up, which is the classical barrier to capture without light. Any error in HSE06's gap passes into these energies.", "The 4f electrons of Tm are held in the core, so any band edge, level or trapping that they would bring is left out. At a charge of −1 the extra electrons spread widely from each of the search's usual starting structures that settled in PBEsol, whose conduction band lies too low. So four distorted starting structures were relaxed again at a k-point where that band lies 0.46 eV higher. The lowest structure that kept those electrons localised was relaxed in r²SCAN at the usual k-point, and kept them there too.", "At a charge of 0 the electron is loosely trapped. In our tests such ones came out up to 1.1 eV deeper than in HSE06, so that charge's energy and levels aren't settled.", "These numbers aren't settled, and are only for information. The charges that came out stable are +1, 0 and −1. With the Fermi level at the valence-band top, the formation energy came out at 2.38 eV at a charge of 0. A localised carrier's energy is from an orbital of the distorted cell without it, and moves with its band edge from r²SCAN to HSE06. Counted from the valence-band top, the runs put the level (+1/0) at 3.75 eV and the level (0/−1) at 4.19 eV.", "O₂ is taken as no richer than at 1000 K and 1 bar, and all else is at 0 K. With the Fermi level less than 1.37 eV above the valence-band top its energy is below zero, so it would form until it had pushed the Fermi level back.", "Only the nearest neighbours are listed, so longer bonds may be left out. HSE06 often makes so wide a gap too narrow, by a few tenths of an eV or, in the widest, by over 2 eV, so levels may lie further from one edge or both than is given, and one just inside the true gap may be missed. The edges' error also passes into the formation energies of charged states, and of those with a shallow or localised carrier."]}, "run_times": {"this_property": ["Our DFT code, r²SCAN single point (52 atoms, 16 k-points): 14 s on 16 vCPUs (AMD EPYC).", "Our DFT code, HSE06 single point (52 atoms, 8 k-points): 3.6 min on 32 vCPUs (AMD EPYC).", "Our DFT code, r²SCAN single point with band energies (52 atoms, 36 k-points, bands at 4 k-points): 24 s on 16 vCPUs (AMD EPYC).", "Our DFT code, r²SCAN DFPT Γ-point phonons, permittivity and Born charges with their ground state (52 atoms, 16 k-points, further k-points of its own for the field's response): 5.8 min on 16 vCPUs (AMD EPYC).", "pydefect, finite-size charge corrections, 15 runs: 2 to 3 s each on 4 vCPUs, summing to 38 s.", "Its runs, timed or not, include those on the perfect crystal, and any on an element, but not those behind its hull of competing phases."]}}